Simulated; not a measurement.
{"fragment": "CH3C(O)CC(CH3)O", "formula": "C5H6O2", "face": "Mo(110)", "about": "Part of a network of reactions for the thermal atomic layer deposition of Mo on itself. The slab was cut from the crystal at rev-vdW-DF2's lattice (a = 3.149 Å), and is 6.7 Å thick, with its lowest 50% of atoms held. In rev-vdW-DF2's tests of this slab with Cl, CO and an adatom, a finer k-mesh than the energies' moved an energy of adsorption by up to 0.03 eV (1.5%), a wider cell (where the site was the same) by 0.02 eV (0.8%), and more held layers by 0.02 eV (0.9%), where the percentages are of those energies' mean size. ", "method": "Plane-wave PAW DFT. rev-vdW-DF2 made the structures and vibrations, from starts that learned potentials proposed, and r²SCAN+rVV10, optB88-vdW and RPBE are single points on those structures. optB88-vdW is close kin to rev-vdW-DF2, so their agreement shows little, and RPBE has no dispersion, so it binds large fragments too weakly. A star marks what is adsorbed. Each fragment is alone in its cell on a clean face, where a film that grows is crowded and rough. Energies are electronic, with no zero-point energy unless they say so. The slab is Mo64, with its lowest 32 atoms held, in a cell of 1.12 nm² by 25 Å, with a dipole correction. Its k-mesh is 2×2 shifted for structures and 3×3 for energies, which are extrapolated from a Gaussian smearing of 0.2 eV. Each energy had a search for lower electronic states. rev-vdW-DF2's also tested for a magnet, and the other methods have spin only where it found one. Free molecules and solids were relaxed in rev-vdW-DF2 too, in cells and meshes of their own, and each method has one cutoff for them and the slab. Atoms count as bonded within 1.22 times the sum of their covalent radii plus 0.1 Å, and hollows of different stacking aren't told apart. Wavenumbers are with the slab held still, so by the reduced mass the stretch of a bond to one of its atoms is too low, by up to about half where that atom is much the lighter.", "search": "The learned potential PET-MAD relaxed 112 starts, which were made by docking it at random sites. It then tried 96 changes to the lowest. Another learned potential relaxed 144 more starts. DFT relaxed 5 of the proposed structures.", "known_errors": ["Against 9 binding energies of H, O and small molecules on Ru, Rh and Ir, derived from measurements, the mean absolute error was 0.33 eV (29% of the mean size) in rev-vdW-DF2, 0.49 (43%) in r²SCAN+rVV10, 0.33 (29%) in optB88-vdW and 0.29 (25%) in RPBE. In rev-vdW-DF2, all of them were too strong. RPBE's error is mostly that of NH₃ and two alkanes, which it binds too weakly or not at all. In rev-vdW-DF2, 7 differences between them of over 0.2 eV (0.61 on average) were 25% off, and 100% had the right sign. So rev-vdW-DF2 missed our pass mark (0.2 eV and 25%, with differences under 50% off and 85% right in sign). Trends between faces are barely tested. No measured case had a halogen, a precursor or a large ligand, or was on Mo or a compound.", "A random 75 early fragments were searched again, about three times as hard and from another seed. In rev-vdW-DF2 that found a state over 0.1 eV lower (3% of a mean formation energy) in 6 of them, by at most 0.8 eV. The larger ones among them had had about 50 to 65 starts on PET-MAD, where later ones have 112."], "first_starts_that_became_something_else_on_PET-MAD": {"CH3CCC(CH3)O* + O*": 1}, "formation_energy_eV": {"reaction": "5 CH4(g) + 2 H2O(g) → CH3C(O)CC(CH3)O* + 9 H2(g)", "rev-vdW-DF2": 2.39, "r²SCAN+rVV10": 2.89, "optB88-vdW": 2.29, "RPBE": 4.81, "range": "2.52 eV, 81% of their mean size (0.60 eV without RPBE)", "signs": "agree"}, "in_rev-vdW-DF2": {"bonded": "C to 1 Mo (×2); O to 2 Mo (×2); C to 2 Mo", "bonds_to_the_slab_Å": {"C5–Mo(s)": [2.42], "O6–Mo(s)": [2.15, 2.16], "C7–Mo(s)": [2.18, 2.19], "C8–Mo(s)": [2.42], "O13–Mo(s)": [2.15, 2.16]}, "own_bonds_Å": {"C1–C5": 1.5, "C5–O6": 1.4, "C5–C7": 1.41, "C7–C8": 1.41, "C8–C9": 1.5, "C8–O13": 1.4}, "bader_charge_e": -1.72, "bader_charges_e": {"C1": 0.04, "C5": 0.39, "O6": -1.1, "C7": -0.49, "C8": 0.39, "C9": 0.04, "O13": -1.1}, "work_function_eV": {"clean": 4.84, "with_it": 4.24}, "d_band_centre_of_the_bonded_atoms_when_clean_eV": -0.21, "largest_move_of_a_slab_atom_Å": 0.11, "wavenumbers_cm-1": "61 96 111 180 184 187 201 249 255 275 303 344 412 477 516 571 575 755 814 929 990 999 1011 1105 1124 1245 1348 1350 1408 1416 1423 1427 1482 2915 2916 2991 2992 3034 3035", "poses_and_their_eV_above_it_on_the_structures_mesh": [["C to 1 Mo (×2); O to 2 Mo (×2); C to 2 Mo", 0.0], ["C to 2 Mo (×3); O to 3 Mo; O to 2 Mo", 0.03], ["C to 2 Mo; O to 2 Mo; C to 3 Mo (×2); O to 3 Mo", 0.31], ["C to 1 Mo; O to 2 Mo (×2); C to 3 Mo; C to 2 Mo", 0.38]], "structure_Å": "C1 0.00 0.00 3.43; H2 0.57 0.46 4.26; H3 -0.98 0.50 3.38; H4 -0.16 -1.06 3.65; C5 0.75 0.16 2.14; O6 0.81 1.48 1.69; C7 1.67 -0.78 1.63; C8 2.59 -1.72 2.14; C9 3.35 -1.55 3.43; H10 4.32 -2.06 3.38; H11 2.77 -2.01 4.25; H12 3.51 -0.49 3.65; O13 2.53 -3.04 1.69; Mo(s) 0.22 -0.83 0.00; Mo(s) -0.60 1.83 0.09; Mo(s) 2.18 1.83 0.06; Mo(s) 3.12 -0.71 0.00; Mo(s) 1.16 -3.37 0.06; Mo(s) 3.93 -3.37 0.10"}, "run_times": ["a search for a fragment's poses with the learned potential PET-MAD (77 atoms): 425 s on 16 vCPUs (AMD EPYC).", "relaxations with a learned potential, and not DFT (77 atoms): 24 s on one shared H100.", "rev-vdW-DF2 relaxation of a slab, 6 runs (64 to 77 atoms): 29 to 713 s each on 16 vCPUs (AMD EPYC, Intel Xeon).", "rev-vdW-DF2 single point on a slab, with a search for lower electronic states, 4 runs (64 to 77 atoms): 20 to 372 s each on 16 vCPUs (AMD EPYC).", "r²SCAN+rVV10 single point on a slab, with a search for lower electronic states, 2 runs (64 to 77 atoms): 139 to 166 s each on 16 vCPUs (AMD EPYC).", "optB88-vdW single point on a slab, with a search for lower electronic states, 2 runs (64 to 77 atoms): 41 to 179 s each on 16 vCPUs (AMD EPYC, Intel Xeon).", "RPBE single point on a slab, with a search for lower electronic states, 2 runs (64 to 77 atoms): 45 to 80 s each on 16 vCPUs (AMD EPYC, Intel Xeon).", "rev-vdW-DF2 force constants of an adsorbate by finite differences in the DFT code, 3 runs (77 atoms): 384 to 1,055 s each on 16 vCPUs (AMD EPYC, Intel Xeon)."]}